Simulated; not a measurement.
{"subject": "Segregation of Y to the coincidence interface of Mo(001) with TiN(001)", "series": ["Guests at the coincidence interface of Mo(001) with TiN(001), in which the guest changes", "Y at the interfaces of Mo (bcc), in which the other material or the faces that meet changes"], "method": "Plane-wave PAW r²SCAN, at a cutoff of 510 eV, with no spin–orbit coupling, zero-point energy or entropy. The periodic cell has 146 sites and one guest for every 0.79 nm² of the interface, 8.9 Å from its images. Its size is fixed, and its second interface, whose atoms are held, is 15.0 Å away across the Mo. The learned potential PET-MAD proposed forms at the interface from 28 starts. r²SCAN relaxed 5 of those forms, mostly the likeliest to be lowest. The perfect crystal, in a cell of 128 sites, was searched likewise. The starts had the guest both on sites and in holes, and an atom that it replaces goes to the perfect crystal. The interface has more symmetry than the whole cell, so some of the forms that were relaxed may be near copies. Only the lowest of any that match is listed. A guest beside a vacancy wasn't tried, and a large one may lie lower there. Nor was it tried on the sites of the TiN or inside that, where it may lie lower. Relaxations ran to 0.015 eV/Å, looser than the program's default, on 5 k-points with a Gaussian smearing of 0.25 eV. Each energy is a single point on 33 k-points, at a smearing of 0.15 eV, with a search for lower electronic states, extrapolated to no smearing. In those the program solves a few k-points and interpolates to the rest, which isn't its default, and the search's trials take a coarser mesh. The other cells' meshes are about as dense. The other methods are such single points on r²SCAN's lowest structures, scaled to their own volume of Mo: PBEsol (480 eV, lengths × 0.9932) and RPBE (480 eV, lengths × 1.008). Neighbours are an element's atoms up to 1.25 times as far as its nearest. A segregation energy is a form's energy less that of the guest's lowest form in the perfect crystal, so a negative one means that the interface binds it. Whether the guest would dissolve or precipitate isn't tested.", "known_errors": "In our tests on 6 cases at interfaces, twice the area moved the lowest segregation energy by 0.04 eV on average (8% of the mean size, and at most 0.11 eV), and the change in the work of separation by 0.07 eV on average (8% of the mean size, and at most 0.18 eV). Harder searches on other potentials found a form over 0.05 eV lower, in the bulk or at the interface, in none of 20 random cases, and on the faces in 4 of 20. None of those tests had a compound wire or SiO2. ", "lab_check": "Too few measurements could be compared to pass or fail our segregation energies at interfaces. Against the only one, a loosely measured enthalpy at Al's interface with Al₂O₃, r²SCAN bound the guest too weakly, by 57% of the measured size.", "clean_interface": {"method": "r²SCAN", "surface_cells_of_wire_and_partner": [8, 9], "angle_between_their_shortest_lattice_vectors_deg": 45.0, "wire_strain_percent": 0, "partner_principal_strains_percent": [-0.7, -0.7], "wire_thickness_A": 15.0, "partner_thickness_A": 8.7, "wire_atoms_in_a_full_layer": 8, "wire_atoms_added_at_the_interface": 2, "wires_outer_layers": [{"atoms": 10, "spacing_from_the_partners_first_layer_A": 2.23}], "pairs_across_the_interface": {"Mo-N": {"shortest_A": 2.03, "within_2.7_A": {"pairs_per_nm2": 11.3, "mean_A": 2.19}}, "Mo-Ti": {"shortest_A": 2.56, "within_3.77_A": {"pairs_per_nm2": 46.6, "mean_A": 3.04}}}, "work_of_separation_J_m2": 2.38, "parted_face": "The faces keep the interface's own arrangement or number of atoms, so they aren't both perfect.", "work_of_adhesion_against_a_perfect_face_J_m2": 2.26, "work_of_parting_one_layer_within_the_wire_J_m2": 4.89, "found_by": "learned potentials' searches over translations and the number of the wire's atoms, with the lowest forms relaxed in r²SCAN. The orientation and termination were chosen, and the interface was kept sharp."}, "in_the_perfect_crystal": [{"form": "in place of Mo", "r²SCAN": {"site_without_the_guest": {"neighbours": "14 Mo at a mean 2.91 Å", "Voronoi_volume_A3": 15.6}, "guest_to_neighbours_A": {"Mo": [2.81, 2.81, 2.81, 2.81, 2.81, 2.81, 2.81, 2.81, 3.18, 3.18, 3.18, 3.18, 3.18, 3.18]}, "guest_Voronoi_volume_A3": 16.9, "largest_move_of_the_host_A": 0.08, "guest_Bader_charge_e": 1.23, "guest_Hirshfeld_moment_muB": 0.0}, "PBEsol": {"guest_Hirshfeld_moment_muB": 0.0}, "RPBE": {"guest_Hirshfeld_moment_muB": 0.0}}], "at_the_interface": [{"form": "in place of Mo, 1.3 Å from the plane (the roomiest site)", "r²SCAN": {"site_without_the_guest": {"neighbours": "1 N at a mean 2.35 Å, 9 Mo at a mean 3.00 Å and 4 Ti at a mean 3.19 Å", "Voronoi_volume_A3": 17.7}, "guest_to_neighbours_A": {"N": [2.39], "Mo": [2.95, 2.95, 2.95, 2.95, 3.19, 3.19, 3.2, 3.2, 3.43, 3.47, 3.47, 3.48, 3.48], "Ti": [3.18, 3.18, 3.18, 3.19]}, "guest_Voronoi_volume_A3": 19.2, "largest_move_of_the_host_A": 0.17, "guest_Bader_charge_e": 1.53, "guest_Hirshfeld_moment_muB": 0.0, "segregation_energy_eV": -2.63}, "PBEsol": {"guest_Hirshfeld_moment_muB": 0.0}, "RPBE": {"guest_Hirshfeld_moment_muB": 0.0}}, {"form": "in place of Mo, 1.2 Å from the plane", "r²SCAN": {"site_without_the_guest": {"neighbours": "1 N at a mean 2.30 Å, 7 Mo at a mean 2.82 Å and 4 Ti at a mean 3.15 Å", "Voronoi_volume_A3": 16.3}, "guest_to_neighbours_A": {"N": [2.38], "Mo": [2.84, 2.85, 2.93, 2.94, 3.06, 3.22, 3.22, 3.45, 3.49, 3.5], "Ti": [2.96, 3.21, 3.21, 3.4]}, "guest_Voronoi_volume_A3": 19.1, "largest_move_of_the_host_A": 0.48, "guest_Bader_charge_e": 1.45, "guest_Hirshfeld_moment_muB": 0.0, "segregation_energy_eV": -1.8}}, {"form": "in place of Mo, 1.2 Å from the plane", "r²SCAN": {"site_without_the_guest": {"neighbours": "1 Ti at a mean 2.56 Å, 9 Mo at a mean 2.73 Å and 4 N at a mean 3.54 Å", "Voronoi_volume_A3": 15.3}, "guest_off_that_site_A": 0.66, "guest_to_neighbours_A": {"Ti": [2.62], "Mo": [2.95, 2.95, 2.95, 2.95, 3.06, 3.07, 3.08, 3.08, 3.34], "N": [2.97, 2.98, 3.0, 3.01]}, "guest_Voronoi_volume_A3": 18.9, "largest_move_of_the_host_A": 0.72, "guest_Bader_charge_e": 1.39, "guest_Hirshfeld_moment_muB": 0.0, "segregation_energy_eV": -1.37}}, {"form": "in place of Mo, 0.8 Å from the plane (the tightest site)", "r²SCAN": {"site_without_the_guest": {"neighbours": "1 N at a mean 2.03 Å and 4 Mo at a mean 2.58 Å", "Voronoi_volume_A3": 15.1}, "guest_off_that_site_A": 0.34, "guest_to_neighbours_A": {"N": [2.33], "Mo": [2.57, 2.73, 3.02, 3.03, 3.12, 3.12], "Ti": [3.01, 3.01, 3.27, 3.28]}, "guest_Voronoi_volume_A3": 18.8, "largest_move_of_the_host_A": 0.49, "guest_Bader_charge_e": 1.26, "guest_Hirshfeld_moment_muB": 0.0, "segregation_energy_eV": -0.44}}], "lowest_form": {"segregation_energy_eV": {"r²SCAN": -2.63, "PBEsol": -2.47, "RPBE": -2.45}, "agreement": "The methods agree on the sign. In r²SCAN, PBEsol and RPBE the interface binds the guest. They span 0.18 eV, or 7% of the largest."}, "cohesion": {"method": "The cell is parted between its two materials by 13 Å of vacuum, with a dipole correction, and relaxed. The change in the work of separation is the guest's energy on the faces less that in its lowest form at the interface (Rice and Wang's measure), so a positive one strengthens it and a negative one embrittles it. This is ideal brittle parting, with no plasticity, and it matters only as far as the guest gathers there. r²SCAN relaxed 5 of the potential's forms on the faces. Some places that would also draw an added Mo atom out of the perfect crystal aren't counted for an added guest. The two materials stay joined at the cell's second interface.", "lab_check": "This sort missed its lab check, of the sign of a guest's effect on adhesion. With the guest in the lowest form that counted on either face, r²SCAN (in some cases r²SCAN+rVV10) had the right sign in 12 of 13 cases where it lowers a measured adhesion, and in 6 of 11 where it raises one (3 of 11 before we found values on oxides' faces unsound, and stopped counting them). With the guest kept on the wire's face those were 9 of 13 and 9 of 11. Most of the measurements are loose, and a bare face can be far more reactive than a real one.", "doubts": ["Some of these results are doubtful; see the notes after them."], "with_the_guest_on_the_face_of_the_wire": {"form": "in place of Mo, 0.7 Å beneath the outermost plane of the face of Mo, though open to the vacuum", "r²SCAN": {"site_without_the_guest": {"neighbours": "6 Mo at a mean 2.76 Å"}, "guest_off_that_site_A": 0.75, "guest_to_neighbours_A": {"Mo": [3.08, 3.08, 3.13, 3.13, 3.25, 3.33, 3.33, 3.37, 3.67]}, "largest_move_of_the_host_A": 0.1, "guest_Bader_charge_e": 1.45, "guest_Hirshfeld_moment_muB": 0.0, "change_in_work_function_eV": -0.21, "segregation_energy_eV": -3.74}, "PBEsol": {"guest_Hirshfeld_moment_muB": 0.0}, "RPBE": {"guest_Hirshfeld_moment_muB": 0.0}, "change_in_work_of_separation_eV_per_guest": {"r²SCAN": -1.11, "PBEsol": -1.1, "RPBE": -0.96}, "at_this_coverage": {"r²SCAN": {"J_m2": -0.22, "percent_of_the_clean_work": -9.4}}, "agreement": "The methods agree on the sign. In r²SCAN, PBEsol and RPBE it lowers the work of separation of the interface. They span 0.15 eV, or 14% of the largest."}, "with_the_guest_on_the_face_of_the_other_material": {"form": "added, 2.2 Å beyond the outermost plane of the face of TiN", "r²SCAN": {"guest_to_neighbours_A": {"N": [2.16]}, "largest_move_of_the_host_A": 0.11, "guest_Bader_charge_e": 0.59, "guest_Hirshfeld_moment_muB": 0.58, "change_in_work_function_eV": 0.13, "segregation_energy_eV": -0.06}, "PBEsol": {"guest_Hirshfeld_moment_muB": 0.22}, "RPBE": {"guest_Hirshfeld_moment_muB": 0.38}, "change_in_work_of_separation_eV_per_guest": {"r²SCAN": 2.57, "PBEsol": 2.69, "RPBE": 2.62}, "at_this_coverage": {"r²SCAN": {"J_m2": 0.52, "percent_of_the_clean_work": 21.8}}, "agreement": "The methods agree on the sign. In r²SCAN, PBEsol and RPBE it raises the work of this parting, which isn't the easiest. They span 0.12 eV, or 4% of the largest."}, "notes_on_the_results": {"doubts": ["In r²SCAN, on the faces, the final single point has forces of up to 0.31 eV/Å, so the form may lie somewhat lower."]}}, "structure": {"about": "The lowest form at the interface, relaxed in r²SCAN, in Å, from the guest outwards. The interface is normal to z.", "cell": [[6.301, 6.301, 0.0], [-6.301, 6.301, 0.0], [-0.391, -0.391, 23.641]], "atoms": "Y 0.00 0.00 0.00; N 0.00 0.00 2.39; Mo -1.55 -1.54 -1.98; Mo -1.54 1.55 -1.98; Mo 1.55 -1.54 -1.98; Mo 1.55 1.54 -1.98; Ti 0.00 2.07 2.42; Ti 2.07 0.00 2.42; Ti -2.07 0.00 2.42; Ti 0.00 -2.07 2.42; Mo 2.24 -2.25 0.39; Mo -2.24 -2.24 0.39; Mo 2.24 2.24 0.39; Mo -2.25 2.24 0.38; Mo 0.00 0.00 -3.43; Mo 0.00 -3.47 -0.03; Mo -3.47 0.00 -0.02; Mo 3.48 0.00 -0.02; Mo 0.00 3.48 -0.01; N 2.11 -2.11 2.41; N -2.11 2.11 2.41; N 2.11 2.11 2.42; N -2.11 -2.11 2.43; Ti 0.00 0.00 4.53; Mo 0.00 -3.19 -3.36; Mo -3.19 0.00 -3.36; Mo 0.00 3.19 -3.36; Mo 3.19 0.00 -3.36; N 4.18 0.00 2.21; N 0.00 4.18 2.22; N -4.18 0.00 2.23; N 0.00 -4.18 2.24; N 2.12 0.00 4.49; N 0.00 2.12 4.49; N -2.11 0.00 4.50; N 0.00 -2.11 4.50; Mo 4.67 1.63 -1.74; Mo -4.66 1.64 -1.75; Mo 1.63 4.67 -1.74; Mo 4.67 -1.63 -1.74; Ti -2.03 4.27 2.39; Ti -2.03 -4.27 2.40; Ti -4.26 -2.03 2.40; Ti -4.27 2.03 2.40; Ti -2.10 2.10 4.44; Ti 2.10 -2.10 4.44; Ti -2.10 -2.10 4.46; Ti 2.10 2.10 4.46; Mo -1.58 -1.58 -4.97; Mo -1.58 1.58 -4.99; Mo 1.58 -1.58 -4.99; Mo 1.58 1.58 -4.99; Mo -3.15 3.15 -3.35; Mo 3.15 3.15 -3.35; Ti 0.00 4.23 4.45; Ti 4.23 0.00 4.45; Ti -4.23 0.00 4.48; Ti 0.00 -4.23 4.48; Mo 0.01 6.31 -0.60; N 4.20 -2.10 4.44; N -4.20 -2.10 4.47; N -2.10 -4.20 4.47; N -4.20 2.10 4.47; Mo 0.00 0.00 -6.52; N 0.00 0.00 6.60; Ti -6.30 0.00 2.05; Ti 2.12 -0.02 6.59; Ti -0.02 2.12 6.60; Ti -0.02 -2.10 6.65; Ti -2.10 -0.02 6.65; Mo -4.73 1.57 -4.93; Mo 4.73 1.58 -4.93; Mo 1.58 4.73 -4.93; Mo 4.73 -1.57 -4.94; Mo 6.30 0.00 -3.39; N 2.10 2.10 6.58; Mo -3.16 0.00 -6.50; Mo 0.00 -3.16 -6.50; Mo 3.16 0.00 -6.51; Mo 0.00 3.16 -6.51; N -2.10 2.09 6.60; N 2.09 -2.10 6.61; N -2.10 -2.10 6.62; N -6.30 0.00 4.41; N 4.21 0.01 6.58; N 0.01 4.21 6.58; N 0.00 -4.20 6.58; N -4.20 0.00 6.58; Mo 3.15 3.15 -6.49; Mo 3.15 -3.15 -6.49; Ti -4.18 2.12 6.58; Ti 4.19 -2.11 6.58; Ti -2.10 -4.17 6.60; Ti -4.17 -2.10 6.60; Mo -1.58 -1.58 -8.06; Mo -1.58 1.58 -8.11; Mo 1.58 -1.58 -8.11; Mo 1.58 1.58 -8.12; Ti 0.07 0.07 8.62; N 2.14 -0.01 8.74; N -0.01 2.14 8.74; Mo 0.00 6.30 -6.50; N -0.03 -2.11 8.86; N -2.11 -0.03 8.86; Ti 2.06 2.06 8.65; Ti -6.31 -0.01 6.59; Ti 2.05 -2.09 8.74; Ti -2.09 2.05 8.74; Ti -2.09 -2.09 8.75; Mo -4.73 1.57 -8.09; Mo 4.73 1.57 -8.10; Mo 1.57 4.72 -8.10; Mo -1.57 4.73 -8.12; Ti 4.21 0.02 8.66; Mo 0.01 0.01 -9.63; Ti 0.02 4.22 8.66; Ti 0.05 -4.26 8.64; Ti -4.26 0.05 8.64; N 4.21 -2.09 8.54; N 2.13 -4.17 8.73; N -2.12 -4.18 8.75; N -4.18 -2.12 8.75; Mo -3.17 0.01 -9.63; Mo 0.01 -3.17 -9.63; Mo 3.17 0.00 -9.65; Mo 0.00 3.16 -9.65; Mo 3.14 3.14 -9.64; Mo -3.14 3.16 -9.64; N -0.01 -6.31 8.75; Mo -0.58 -0.57 10.98; Mo 2.65 -0.35 10.89; Mo -0.35 2.65 10.89; Mo -1.58 -1.58 -11.09; Mo -0.50 -3.31 10.95; Mo -3.31 -0.50 10.95; Mo -1.57 1.60 -11.23; Mo 1.60 -1.57 -11.24; Mo 1.58 1.58 -11.27; Mo -0.01 6.29 -9.65; Mo 2.92 2.92 10.90; Mo 2.66 -3.65 10.89; Mo -4.73 1.57 -11.26; Mo 1.56 4.73 -11.27; Mo 4.73 1.56 -11.27; Mo 4.72 -1.58 -11.31; Mo 5.97 -0.33 10.90"}, "run_times": ["relaxations with the learned potential PET-MAD, which propose the guest's sites, 3 runs (128 to 146 atoms): 59 to 266 s each on 16 vCPUs (AMD EPYC, Intel Xeon).", "r²SCAN relaxation, 15 runs (128 to 146 atoms): 151 to 1,511 s each on 8 vCPUs (AMD EPYC, AMD EPYC 9755, Intel Xeon).", "r²SCAN single point, with a search for lower electronic states, in the DFT code, 3 runs (128 to 146 atoms): 35 to 78 s each on one H200.", "r²SCAN single point, with a search for lower electronic states, in the DFT code, 8 runs (128 to 146 atoms): 494 to 3,137 s each on 16 vCPUs (AMD EPYC, Intel Xeon, Intel Xeon Platinum 8488C).", "PBEsol stresses of the perfect crystal, for its lattice, in the DFT code (1 atoms): 5 s on 16 vCPUs (AMD EPYC).", "PBEsol single point, with a search for lower electronic states, in the DFT code, 3 runs (128 to 146 atoms): 269 to 540 s each on 16 vCPUs (AMD EPYC, Intel Xeon 6975P-C).", "RPBE stresses of the perfect crystal, for its lattice, in the DFT code (1 atoms): 4 s on 16 vCPUs (AMD EPYC).", "RPBE single point, with a search for lower electronic states, in the DFT code, 3 runs (128 to 146 atoms): 164 to 734 s each on 16 vCPUs (AMD EPYC, AMD EPYC 9755).", "PBEsol single point, with a search for lower electronic states, in the DFT code, 5 runs (146 to 147 atoms): 28 to 46 s each on one H100.", "RPBE single point, with a search for lower electronic states, in the DFT code, 2 runs (146 atoms): 24 to 34 s each on one H200.", "r²SCAN relaxation (146 atoms): 21 s on one H200.", "r²SCAN relaxation, 8 runs (146 to 147 atoms): 403 to 977 s each on 16 vCPUs (AMD EPYC, Intel Xeon, Intel Xeon 6975P-C).", "r²SCAN single point, with a search for lower electronic states, in the DFT code, in which at least one calculation stopped for want of memory (147 atoms): 3,050 s on 16 vCPUs (AMD EPYC).", "r²SCAN single point, with a search for lower electronic states, in the DFT code (147 atoms): 208 s on one H100.", "RPBE single point, with a search for lower electronic states, in the DFT code, 3 runs (146 to 147 atoms): 36 to 68 s each on one H100."]}